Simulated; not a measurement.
{"formula": "MgGa2HfO6", "space_group": "R3", "property": "electric field gradients and quadrupole couplings", "method": {"name": "r²SCAN", "program": "dft", "known_error": "In our tests on 74 crystals, 83 quadrupole couplings of various elements lay typically 10% from the measured ones, and within 25% four times in five, though small ones can be far off."}, "notes": ["The gradients are for atoms at rest. Vzz is the tensor's principal value of largest size. A coupling is the size of eQVzz/h, for the isotope's tabulated quadrupole moment Q (Stone, IAEA, INDC(NDS)-0833, 2021). A site's number counts its element's sites in the structure's order.", "Spin–orbit coupling is left out, which can move the gradients at and beside Hf. In our tests it moved some heavy elements' by next to nothing, and Bi's in Bi₂Se₃ by over half.", "The remaining notes are on the crystal's structure and ground state.", "The gap in r²SCAN is typically 20 to 30% too narrow, by our tests."], "values": {"sites": {"Mg": {"Vzz_1e21_V_per_m2": 0.61, "asymmetry": 0.0, "isotope": "25Mg", "quadrupole_coupling_size_MHz": 2.92, "highest_NQR_line_MHz": 0.876}, "Ga1": {"Vzz_1e21_V_per_m2": 4.38, "asymmetry": 0.0, "Vzz_axis": "along c", "isotope": "69Ga", "quadrupole_coupling_size_MHz": 18.1, "highest_NQR_line_MHz": 9.06}, "Ga2": {"Vzz_1e21_V_per_m2": 1.56, "asymmetry": 0.0, "Vzz_axis": "along c", "isotope": "69Ga", "quadrupole_coupling_size_MHz": 6.47, "highest_NQR_line_MHz": 3.23}, "Hf": {"Vzz_1e21_V_per_m2": 18.4, "asymmetry": 0.0, "isotope": "177Hf", "quadrupole_coupling_size_MHz": 1501, "highest_NQR_line_MHz": 322}, "O1": {"Vzz_1e21_V_per_m2": 5.94, "asymmetry": 0.15, "isotope": "17O", "quadrupole_coupling_size_MHz": 3.68, "highest_NQR_line_MHz": 1.1}, "O2": {"Vzz_1e21_V_per_m2": 5.84, "asymmetry": 0.3, "isotope": "17O", "quadrupole_coupling_size_MHz": 3.62, "highest_NQR_line_MHz": 1.07}}}, "structure": {"cell": {"a": 5.135, "c": 13.775}, "sites": [["Mg", "3a", 0, 0, 0], ["Ga", "3a", 0, 0, 0.2137], ["Ga", "3a", 0, 0, 0.7077], ["Hf", "3a", 0, 0, 0.4964], ["O", "9b", 0.0405, 0.3528, 0.7729], ["O", "9b", 0.0441, 0.6869, 0.2725]], "relaxed_in": "r²SCAN", "starting_structure": "a calculated one from the Alexandria database"}, "ground_state": {"method": "r²SCAN", "program": "dft", "energy_above_hull_meV_per_atom": 103, "magnetic_order": "none"}, "notes_on_the_results": {"notes": ["By Löwdin's projections, Ga1's p orbital along the axis of Vzz holds 0.44 electrons, and the two across it 0.45 each on average; Ga2's p orbital along the axis of Vzz holds 0.44 electrons, and the two across it 0.46 each on average. These counts move charge from anions to cations, so they compare only between sites with like neighbours, and to about 0.03 electron. In our tests an imbalance of under 0.2 electron followed the gradient poorly."]}, "run_times": {"this_property": ["r²SCAN single point with electric field gradients (10 atoms, 432 k-points): 19 s on 4 vCPUs (AMD EPYC).", "r²SCAN single point (10 atoms, 432 k-points): 21 s on 4 vCPUs (AMD EPYC).", "Together these used 2.7 vCPU-minutes."]}}